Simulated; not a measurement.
{"formula": "W8Mn", "space_group": "I4/mmm", "property": "magnetic moments under pressure", "method": {"name": "r²SCAN, from cells of slightly less and more volume with the shape and atoms relaxed, at 0 K", "program": "dft", "known_error": "In our tests of r²SCAN on three strongly magnetic metals, the net moment's fall with pressure was within 12% of the measured one in two of them, but three times too small in YFe₂, and in 29 crystals whose d ln m/d ln V was 1 or more, another meta-GGA found no magnetic order in half, and typically differed by a factor of two in the rest."}, "notes": ["The values leave out spin–orbit coupling.", "The remaining notes are on the crystal's structure and ground state.", "r²SCAN can give a metal moments that are too large, or that the real one lacks, and can choose the wrong order."], "caution": "The crystal's structure or ground state is in some doubt; see the notes after the results.", "structure": {"cell": {"a": 9.419, "c": 3.166}, "sites": [["W", "8h", 0.3344, 0.3344, 0], ["W", "8i", 0.331, 0, 0], ["Mn", "2a", 0, 0, 0]], "relaxed_in": "r²SCAN", "starting_structure": "a calculated one from the Alexandria database"}, "values": {"log_moment_slope_with_log_volume": 2.41, "hydrostatic_bulk_modulus_GPa": 284}, "ground_state": {"method": "r²SCAN", "program": "dft", "energy_above_hull_meV_per_atom": 84, "magnetic_order": "ferromagnetic", "kind_of_order_is_decided_in_this_method": false}, "notes_on_the_results": {"notes": ["With 2% less and more volume (steps of 0.02 in ln V), and the shape and atoms relaxed, in the same magnetic order, the pressure changes by +5.90 and −5.46 GPa, which is a bulk modulus of 284 GPa. Each 1% of volume changes a by 0.34% and c by 0.31%.", "The integral of the spin density's size, which is 0.43 μB per atom, changes by −5.12% when squeezed and by +4.52% when stretched, so d ln m/d ln V is 2.41. The net moment changes by −0.088 and +0.070 μB per formula unit.", "The remaining notes are on the crystal's structure and ground state.", "The magnetic order is undecided, since the lowest states are too close to rank with confidence."]}, "run_times": {"this_property": ["r²SCAN relaxation in a fixed cell, 5 runs (9 atoms, 648 k-points, spin-polarised): from 12 s to 34 s (both of those: 4 steps) on 16 vCPUs, summing to 1.9 min."]}}